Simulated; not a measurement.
{"formula": "CuTaTe2", "space_group": "P2_1/m", "property": "plasma frequency and Fermi velocity", "method": {"name": "r²SCAN", "program": "The DFT code and BoltzTraP2 26.3.1", "known_error": "In our tests on 28 metals, its plasma frequencies missed the measured ones by 13% in the median and were mostly too high, most of all in the magnets Fe and FeSn, at 1.7 and 2.6 times the measured."}, "notes": ["BoltzTraP2 interpolated the bands from 846 irreducible k-points. The sums over the Fermi surface are at 300 K, without spin–orbit coupling. The plasma frequency is Drude's, unscreened. All electrons are taken to have one mean free path λ, which isn't calculated. Correlations that make electrons heavier are left out."], "structure": {"cell": {"a": 6.725, "b": 3.843, "c": 7.313, "beta": 108.36}, "sites": [["Cu", "2e", 0.1038, 0.25, 0.0924], ["Ta", "2e", 0.3296, 0.25, 0.5059], ["Te", "2e", 0.5085, 0.25, 0.2111], ["Te", "2e", 0.9921, 0.25, 0.7056]], "relaxed_in": "r²SCAN", "starting_structure": "a calculated one from the Alexandria database"}, "values": {"plasma_frequency_eV": 2.11, "rms_fermi_velocity_1e5_m_per_s": 3.54, "resistivity_times_mean_free_path_1e-16_ohm_m2": 40.8, "lowest_plasma_frequency_eV": 1.5, "highest_plasma_frequency_eV": 2.54, "resistivity_times_mean_free_path_along_best_axis_1e-16_ohm_m2": 28.1, "resistivity_times_mean_free_path_along_worst_axis_1e-16_ohm_m2": 71.6}, "ground_state": {"method": "r²SCAN", "program": "dft", "energy_above_hull_meV_per_atom": 54, "magnetic_order": "none"}, "notes_on_the_results": {"notes": ["The plasma frequency is 2.54 eV at 6° from [101], 2.16 along b and 1.50 along [10−1], with a root mean square of 2.11. On their own k-mesh, these sums have 0.30 states per eV and atom at the Fermi level.", "The resistivity times λ is 28.1 × 10⁻¹⁶ Ω m² at 9° from [101], 41.5 along b and 71.6 at 4° from [10−1], with a harmonic mean of 40.8."]}, "run_times": {"this_property": ["r²SCAN single point with band energies, 5 runs (8 atoms, 240 k-points): from 11 s (bands at 113 k-points) to 21 s (bands at 846 k-points) on 16 vCPUs (AMD EPYC), summing to 82 s.", "BoltzTraP2, band interpolation and Boltzmann transport, 3 runs (8 atoms, 4 bands): from 3 s (113 irreducible k-points) to 4 s (846 irreducible k-points) on 4 vCPUs (AMD EPYC), summing to 10 s.", "Together these used 23 vCPU-minutes."]}}